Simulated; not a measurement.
{"formula": "C8H20AuClN4O2", "space_group": "C2/c", "property": "effective masses", "method": {"name": "r²SCAN+rVV10 without spin–orbit coupling or phonons, as the bare bands' conductivity masses, averaged over each edge's carriers at 300 K", "program": "The DFT code and BoltzTraP2 26.3.1"}, "notes": ["A carrier's mass is the harmonic mean over directions.", "The distance to the next band is the least at one k-point, among the states within 0.1 eV of the edge.", "Spin–orbit coupling on its heavy atoms can change the masses markedly.", "Values are capped at 50 mₑ. A heavier mass is only rough, and the interpolation's noise can make it far too light.", "Coordinates of k are in the reciprocal axes of the conventional cell.", "The remaining notes are on the crystal's structure and ground state.", "In a crystal of molecules, the gap in r²SCAN+rVV10 was typically 35 to 45% narrower than by G₀W₀ in our tests."], "caution": "Some of these results are doubtful; see the notes after them.", "values": {"electron_mass_mₑ": 1.8, "electron_masses_by_direction_mₑ": {"along b": 0.86, "along a": 2.2, "normal to the ab plane": "over 50"}, "electron_density_of_states_mass_mₑ": 5.0, "effective_density_of_conduction_states_at_300_K_per_cm3": 2.8e+20, "conduction_bottom_at": "near k = (0, 0.62, 0)", "distance_to_the_next_conduction_band_eV": 0.0, "hole_mass_mₑ": 8.8, "hole_masses_by_direction_mₑ": {"at 3° from [101]": 4.5, "along b": 15, "at 17° from [10−1]": 20}, "hole_density_of_states_mass_mₑ": 10, "effective_density_of_valence_states_at_300_K_per_cm3": 8.1e+20, "valence_top_at": "zone-boundary point k = (1, 0, 0)", "distance_to_the_next_valence_band_eV": 0.0}, "structure": {"cell": {"a": 12.47, "b": 6.729, "c": 15.918, "beta": 108.31}, "sites": [["N", "8f", 0.113, 0.3479, 0.453], ["N", "8f", 0.1207, 0.3555, 0.597], ["H", "8f", 0.0202, 0.2028, 0.6582], ["H", "8f", 0.0779, 0.2896, 0.3915], ["H", "8f", 0.0942, 0.41, 0.7171], ["H", "8f", 0.1256, 0.0056, 0.8031], ["H", "8f", 0.1307, 0.3471, 0.9847], ["H", "8f", 0.1768, 0.4707, 0.6081], ["H", "8f", 0.1742, 0.4219, 0.8938], ["H", "8f", 0.1938, 0.0098, 0.6894], ["H", "8f", 0.2222, 0.2824, 0.2618], ["H", "8f", 0.26, 0.4777, 1.0032], ["Au", "4a", 0, 0, 0], ["C", "8f", 0.0855, 0.2642, 0.5191], ["C", "8f", 0.1007, 0.2822, 0.6765], ["C", "8f", 0.1729, 0.4651, 0.9594], ["C", "8f", 0.1961, 0.1459, 0.7282], ["O", "8f", 0.1878, 0.1011, 0.8132], ["Cl", "4e", 0, 0.2119, 0.25]], "relaxed_in": "r²SCAN+rVV10", "starting_structure": "a measured one from the Crystallography Open Database"}, "ground_state": {"method": "r²SCAN+rVV10", "program": "dft", "energy_above_hull_meV_per_atom": 162, "magnetic_order": "none"}, "notes_on_the_results": {"notes": ["Electrons, whose edge lies at a point near k = (0, 0.62, 0): 0.86 mₑ along b, 2.19 along a and 97 normal to the ab plane, with a harmonic mean of 1.84. Their density-of-states mass, with all bands and valleys, is 5.05 mₑ. At the edge's own wavevector, the next band lies 0.03 eV higher. Among the states within 0.1 eV of the edge, that vertical distance falls to zero."], "on_the_method": {"known_error": "We have no test on crystals of molecules or on bands as narrow as its holes', whose masses depend strongly on the functional, and whose real carriers often hop as small polarons."}}, "run_times": {"this_property": ["r²SCAN+rVV10 single point with band energies, 7 runs (72 atoms, 15 k-points): from 14 s (bands at 1 k-point) to 2.0 min (bands at 320 k-points) on 16 vCPUs (Intel Xeon), summing to 7.9 min.", "BoltzTraP2, band interpolation and Boltzmann transport (72 atoms, 6 bands, 498 irreducible k-points): 15 s on 4 vCPUs (Intel Xeon).", "Together these used 2.1 vCPU-hours."]}}